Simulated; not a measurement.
{"formula": "Ca2Mn3CuGe4", "space_group": "P-4m2", "property": "magnetocrystalline anisotropy and orbital moments", "method": {"name": "r²SCAN with spin–orbit coupling, in the projected form, by second variation, summed by tetrahedra", "program": "dft", "known_error": "On 20 ferromagnetic metals in our tests, given their measured structures and orders, it had the measured easy direction for 16 and the anisotropy constant within a factor of two for 10, but another order can reverse its sign. r²SCAN has no unique form for spins that can tilt. On 60 random magnets with small cells, in the DFT code but with smearing, older PAW data and coarser k-meshes, the spin–orbit part in its multicollinear form, which we trust less, differed from the projected form's by a median of 21%, and had the other sign for 6. In the projected form, second variation came within 10% of self-consistent runs for 56 of the 58 of those that had both."}, "notes": ["These values belong to the calculated collinear order, which may well not be the real one, and another order would have others.", "The anisotropy field is 2K/M, the magnetic hardness is √(K/μ₀M²), and the bound on the energy product is for a coercivity as large as that field.", "The anisotropy is for 0 K, and includes the dipolar energy. We haven't tested the orbital moments against measurements.", "The remaining notes are on the crystal's structure and ground state.", "r²SCAN can give a metal moments that are too large, or that the real one lacks, and can choose the wrong order."], "structure": {"cell": {"a": 4.166, "c": 10.684}, "sites": [["Ca", "2g", 0, 0.5, 0.2546], ["Mn", "1a", 0, 0, 0], ["Mn", "1b", 0.5, 0.5, 0], ["Mn", "1c", 0.5, 0.5, 0.5], ["Cu", "1d", 0, 0, 0.5], ["Ge", "2g", 0, 0.5, 0.6274], ["Ge", "2g", 0, 0.5, 0.8641]], "relaxed_in": "r²SCAN", "starting_structure": "a calculated one, made by putting other elements into a structure from the Materials Project or the Crystallography Open Database and relaxing it with the learned potential PET-OMat"}, "values": {"anisotropy_constant_MJ_per_m3": 0.15, "anisotropy_energy_meV_per_magnetic_atom": 0.057, "easy_axis": "c", "direction_is_clear_of_the_k_point_error": true, "anisotropy_field_T": 1.5, "magnetic_hardness_parameter": 1.73, "bound_on_the_energy_product_kJ_per_m3": 12, "spin_magnetisation_T": 0.25, "orbital_moments_μB": {"spins along c": {"Mn1": 0.013, "Mn2": 0.014, "Mn3": 0.013, "Cu": 0.003}, "spins along a": {"Mn1": 0.013, "Mn2": 0.013, "Mn3": 0.011, "Cu": 0.001}}}, "ground_state": {"method": "r²SCAN", "program": "dft", "energy_above_hull_meV_per_atom": 6, "magnetic_order": "ferrimagnetic"}, "notes_on_the_results": {"notes": ["In the calculated order, spins are opposed in all of the Mn1–Mn2 pairs at 2.95 Å and in none of the Mn1–Mn1 pairs at 4.17 Å. An element's sites are numbered as they come in the structure. The real crystal's pattern can be another.", "Spin–orbit coupling is added to the collinear state by second variation. In r²SCAN the spin moments within atomic spheres are Mn1 3.72, Mn2 −3.68, Mn3 3.68, Cu 0.03, Ge1 −0.07 μB.", "The easy axis is c. Spins at right angles to it, along a, cost 0.057 meV per magnetic atom more, so K = 0.149 MJ/m³, to within about 0.029 from the k-points and how they are summed.", "In meV per magnetic atom, the energy along a less that along c is made of +0.0366 from spin–orbit coupling in second variation with smearing, −0.0032 from removing the smearing and +0.0240 from the dipolar fields between the atoms (without a sample's shape). Half the change in each element's spin–orbit energy is Ca −0.0027, Mn +0.0189, Cu +0.0046, Ge +0.0163. That splits what two elements cause together equally between them, and would add up to the first part if second order were exact.", "Orbital moments are means over a site's atoms, projected on orthogonalised (Löwdin) atomic orbitals, in second variation, and positive where parallel to the atom's spin.", "The dipolar part is summed over the spin density of the run without spin–orbit coupling. It leaves out each atom's field on itself, taking an atom to be all the points that lie nearest to it. With touching spheres as the atoms, it would be +0.0251 meV per magnetic atom, in place of +0.0240.", "In its projected form, r²SCAN sees the spin density only along the direction that is being tested, so a tilt of the spins away from that direction has no exchange field.", "The finest k-mesh has 1,600 points. The directions' energies are summed on it by tetrahedra, which have no smearing but converge more slowly with the k-mesh. The density, the spin and orbital moments and the elements' shares have a Gaussian smearing of 0.1 eV. The PAW data and the cutoff, of 528 eV, are the defaults of the DFT code."]}, "run_times": {"this_property": ["r²SCAN single point (10 atoms, 200 k-points, spin-polarised): 37 s on 4 vCPUs (Intel Xeon).", "NumPy and SciPy, dipolar sum over the spin density: 6 s on 4 vCPUs (Intel Xeon).", "r²SCAN single point with force-theorem magnetic anisotropy, continued from the converged state (10 atoms, 200 k-points, 1,600-point k-mesh for the non-self-consistent bands, spin-polarised): 6.3 min on 4 vCPUs (Intel Xeon).", "Together these used 28 vCPU-minutes."]}}